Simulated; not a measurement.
{"formula": "CuMgO2", "space_group": "Cmme", "property": "magnetic ground state among collinear orders", "method": {"name": "r²SCAN", "program": "dft", "known_error": "On insulators without a U in our tests, it told rightly whether a magnet has a net moment or is an antiferromagnet in 124 of 135, missed measured ordered moments by 0.4 μB on average, and gave an order to 9 of 22 that really have none."}, "notes": ["The moments are spins alone, and a site's is that within a sphere whose radius is about 0.4 of its atom's shortest bond.", "A label such as O2 counts that element's sites, in the structure's order."], "caution": "Some of these results are doubtful; see the notes after them.", "structure": {"cell": {"a": 6.069, "b": 8.147, "c": 3.05}, "sites": [["Cu", "4e", 0.25, 0.25, 0], ["Mg", "4d", 0, 0, 0.5], ["O", "4a", 0.25, 0, 0], ["O", "4g", 0, 0.25, 0.4015]], "relaxed_in": "r²SCAN", "starting_structure": "a calculated one from the Materials Project"}, "values": {"magnetic_order": "antiferromagnetic", "kind_of_order_is_decided_in_this_method": true, "net_moment_μB_per_formula_unit": 0.0, "site_moments_μB": {"Cu": [0.55, -0.55], "O2": [0.14, -0.14]}, "list_of_orders": [{"order": "the ground state's order (spins opposed in none of the Cu–Cu pairs at 3.02 Å, all at 4.12 Å, none at 4.26 Å and none at 6.73 Å)", "energy_meV_per_magnetic_atom": -93}, {"order": "spins opposed in all of the Cu–Cu pairs at 3.02 Å, all at 4.12 Å, none at 4.26 Å and all at 6.73 Å", "energy_meV_per_magnetic_atom": -86}, {"order": "spins opposed in half of the Cu–Cu pairs at 3.02 Å, all at 4.12 Å, all at 4.26 Å and all at 6.73 Å", "energy_meV_per_magnetic_atom": -66}, {"order": "spins opposed in half of the Cu–Cu pairs at 3.02 Å, all at 4.12 Å, all at 4.26 Å and none at 6.73 Å", "energy_meV_per_magnetic_atom": -57}, {"order": "no moments", "energy_meV_per_magnetic_atom": 0}]}, "ground_state": {"method": "r²SCAN", "program": "dft", "energy_above_hull_meV_per_atom": 38}, "notes_on_the_results": {"notes": ["By their coarse meshes of k-points, the list's energies can be several meV off.", "Learned potentials relaxed some other structures of this formula and put them higher, and DFT didn't calculate them, so one may still be lower.", "Spins are parallel out to 3.05 Å, and opposed in all of the Cu–Cu pairs at 4.07 Å and in none at 4.30 Å. The spins form alternating (010) layers, 4.1 Å apart. The pairs that O bridges at over 140° are Cu–O–Cu at 4.07 Å (180°), all opposed; and Cu–O–Cu at 4.30 Å (169°), all parallel.", "This is the lowest state found from 11 collinear starts. The list's distances and energies, per Cu, are from rougher runs with fewer k-points, on the structure relaxed from parallel spins. With the two compared states relaxed and with the full k-points, this state lies 99 meV per Cu below the state without moments. The list leaves out further states, from −39 up. In the list, the state at 0 is a metal.", "Without a U, the gap in r²SCAN of a compound with moments on an open d shell can be several times too narrow."]}}